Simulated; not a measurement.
{"formula": "V3WFe2", "space_group": "P4/mmm", "property": "optical response and colour of a metal", "method": {"name": "r²SCAN", "program": "dft", "known_error": "In our tests on 21 metals, its reflectance near 633 nm missed the measured one by 4 percentage points in the median, but by 19 to 28 in copper, TiN and AuAl₂, and in an earlier test by 38 in VN."}, "notes": ["The spectrum is that of independent particles, without local fields or spin–orbit coupling. The free electrons' damping isn't calculated, but taken as 0.1 eV. The transitions between bands are smeared by 0.1 eV, and their lifetimes, which would smooth peaks and dips, are left out.", "A reflectance is a flat surface's at normal incidence, and the colour is that of its mirror reflection in daylight. They and ε are means over polarisations. The film is free-standing and has that mean ε, and the sunlight is AM1.5G. The sphere is far smaller than the wavelength, and a value for a range is a mean over photon energy.", "These are the figures of the magnetic order that is given, and can change much with that order. The plasma energy and colour can be far off if the moments are false.", "The lowest plasmon is taken as the first energy at which ε₁ rises through zero with an ε₂ under 2, or under 5 if that zero is sharp. The strongest peak of energy loss can lie far higher. Over 8 eV ε₁ often grazes zero, so the plasmon can be many eV wide, and another zero could have counted. Its energy hasn't been tested against measurement.", "The remaining notes are on the crystal's structure and ground state.", "r²SCAN puts the magnetic metals Cr, Fe and Co too low in energy beside many of their compounds, so one that has been made can seem unstable, most of all where that element is among its competing phases.", "r²SCAN can give a metal moments that are too large, or that the real one lacks, and can choose the wrong order."], "structure": {"cell": {"a": 3.005, "c": 8.868}, "sites": [["V", "1a", 0, 0, 0], ["V", "2g", 0, 0, 0.3278], ["W", "1d", 0.5, 0.5, 0.5], ["Fe", "2h", 0.5, 0.5, 0.163]], "relaxed_in": "r²SCAN", "starting_structure": "a calculated one from the Alexandria database"}, "values": {"unscreened_plasma_energy_of_free_electrons_eV": 5.04, "polarisation_of_plasmon_and_onset": "none, as they are those of the mean ε", "lowest_plasmon_eV": 15.36, "interband_onset_eV": null, "reflectance_percent": {"450 nm": 55, "550 nm": 56, "633 nm": 57, "650 nm": 57}, "permittivity_at_633_nm": {"ε1": 2.3, "ε2": 27}, "interband_ε2": {"0.5 eV": 55, "0.75 eV": 43, "1 eV": 36, "1.25 eV": 30, "1.5 eV": 29, "2 eV": 26, "3 eV": 22, "5 eV": 12}, "colour_CIELAB": {"L*": 80, "a*": 0, "b*": 1, "C*": 1}, "sunlight_absorbed_by_an_opaque_piece_percent": 39, "daylight_through_a_10_nm_film_percent": 17, "width_of_hyperbolic_range_eV": 0.0, "absorption_of_a_small_sphere_in_water_um2_per_um3": {"400 to 700 nm": 10, "700 to 1350 nm": 4.4}, "mean_interband_ε2_from_800_to_2500_nm": 37}, "ground_state": {"method": "r²SCAN", "program": "dft", "energy_above_hull_meV_per_atom": 62, "magnetic_order": "ferrimagnetic"}, "notes_on_the_results": {"notes": ["The free electrons' plasma energy is 5.04 eV (5.1 across c and 5.0 along c). The mean ε₁ first rises through zero at 1.33 eV, but with an ε₂ of 30 that is too damped to count as a plasmon. The lowest zero that is sharp, or has little loss, is the plasmon at 15.36 eV.", "The mean ε₂ of the transitions between bands is already over 1 at 0.3 eV, the lowest energy that is looked at, so no onset is given. A clear window, in which it stays under 1 just above the plasmon, is looked for only where the plasmon lies under 5 eV.", "The absorption of a small sphere of it in water has no strong, clear peak between 0.5 and 5 eV, but rises to 42 μm² per μm³ by 5 eV. The sphere's plasmon needs ε₁ near −3.5 and a small ε₂.", "From 2.68 eV to 2.82 eV, ε₁ is negative for one polarisation and positive for another, and that is the widest of several such stretches. But to count as hyperbolic it has to be larger in size than ε₂ in both, and no such range is 0.05 eV wide. Within that stretch it comes nearest at 2.76 eV, where ε is −0.25 + 22i across c and 2.4 + 24i along c."]}, "run_times": {"this_property": ["r²SCAN single point with independent-particle optics (6 atoms, 1,024 k-points, 101 bands, k·p interpolation between the k-points, spin-polarised): 3.1 min on 4 vCPUs (Intel Xeon)."]}}